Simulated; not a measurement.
{"material": "amorphous Ge₀.₈Sc₀.₂O₁.₉ on 4H-SiC", "family": "amorphous insulators on GaN and silicon carbide", "design": {"channel": "4H-SiC", "host": "Ge", "guest": "Sc", "share": 0.2, "nitrogen": 0}, "what": "one periodic stack of amorphous Ge₀.₈Sc₀.₂O₁.₉ and 4H-SiC(0001), with two interfaces", "formula": "Sc8C120Ge32H24O88Si120", "method": "Quenched from the melt with the learned potential PET-MAD, and partly relaxed in r²SCAN with the channel's inner planes held. The barriers use this stack's line-up, HSE06 edges for the channel, and dielectric-dependent PBE0 edges for the vibrating glass. The channel is two mirrored halves, whose backs are capped with hydrogen and face each other across a gap.", "check_against_measurements": {"summary": "Barriers for holes were compared with 18 photoemission values from three groups, mostly of simple oxides on GaN. A change of insulator within one group's values was 0.63 eV off, against 1.03 eV for predicting no change, but among the metal oxides alone it was hardly better than predicting no change. Barriers for electrons failed the same check (1.6 eV off, no better than no change), and oxynitrides, the interface's own dipole and the other properties are unchecked.", "properties": {"barrier for holes": {"bar": "missed, with an error in a change of 0.63 eV, where 0.5 was allowed and predicting no change gives 1.03", "least_change_taken_as_resolved": "0.65 eV"}}, "failed": {"barrier for electrons": "an error in a change of 1.63 eV, against a bar of 0.50 and 1.60 for predicting no change"}}, "known_limit": "Against 12 measured cases on GaN and SiC, ten of this method's conduction edges were within about 0.8 eV, as often high as low. MgO's was about 3 eV too low, and that of an oxide of Al and Ti 1.5 eV too high. So a change in the barrier for electrons between insulators was no better than predicting none.", "caveats": ["By our own rule, a cell is partly crystallised if its cations' strongest Bragg peak is over half a perfect crystal's. Glassy ones have 0.15 to 0.4 of it, and some lie between.", "The hybrid's gaps of these glasses can miss those of real films by about 2 eV either way. Silica's is 9.9 eV against a measured 8.9 (Afanas'ev and Stesmans, 2000), and MgO's barriers on GaN are 2.3 eV for holes and 0.1 for electrons, against a measured 1.2 and 2.8 (Supardan and colleagues, 2019)."], "quench_ps": 13.8, "partly_crystallised": false, "strongest_bragg_peak_of_the_cations": 0.308, "barriers_ev": {"electrons": -0.112, "holes": 3.253}, "r2scan_gap_at_one_k_point_ev": 1.323, "largest_force_left_ev_angstrom": 0.018, "structure_from_learned_potential": {"lattice_angstrom": [[9.228, 5.328, 0.0], [-9.228, 5.328, 0.0], [0.0, 0.0, 48.897]], "sites_fractional": [["Si", 0.0004, 0.5014, 0.5598], ["Si", 0.1651, 0.8367, 0.5626], ["Si", 0.993, 0.9987, 0.5608], ["Si", 0.1665, 0.3382, 0.5589], ["Si", 0.3353, 0.67, 0.5588], ["Si", 0.3301, 0.1712, 0.5609], ["Si", 0.5034, 0.503, 0.5597], ["Si", 0.6678, 0.8344, 0.5596], ["Si", 0.5047, 0.0011, 0.5612], ["Si", 0.6659, 0.3366, 0.5596], ["Si", 0.8318, 0.6681, 0.5594], ["Si", 0.8336, 0.1721, 0.5608], ["C", 0.1663, 0.6705, 0.548], ["C", 0.3343, 0.0024, 0.5497], ["C", 0.1619, 0.1669, 0.548], ["C", 0.3362, 0.5028, 0.5469], ["C", 0.5015, 0.835, 0.5472], ["C", 0.4988, 0.3342, 0.5473], ["C", 0.6677, 0.6688, 0.5464], ["C", 0.8314, 0.0037, 0.5474], ["C", 0.6662, 0.1698, 0.5476], ["C", 0.8345, 0.5024, 0.5475], ["C", 0.9998, 0.835, 0.548], ["C", 0.9996, 0.3365, 0.5467], ["Si", 0.1662, 0.6676, 0.5091], ["Si", 0.3334, 0.0002, 0.5099], ["Si", 0.1654, 0.1663, 0.5092], ["Si", 0.3341, 0.5005, 0.5086], ["Si", 0.5004, 0.8337, 0.5088], ["Si", 0.4995, 0.333, 0.5089], ["Si", 0.6668, 0.6671, 0.5085], ["Si", 0.8332, 0.0009, 0.509], ["Si", 0.6663, 0.167, 0.5091], ["Si", 0.8338, 0.5004, 0.5088], ["Si", 0.0002, 0.8336, 0.5092], ["Si", 0.9996, 0.3336, 0.5086], ["C", 0.1667, 0.5, 0.4962], ["C", 0.3333, 0.8333, 0.4962], ["C", 0.1667, 1.0, 0.4962], ["C", 0.3333, 0.3333, 0.4962], ["C", 0.5, 0.6667, 0.4962], ["C", 0.5, 0.1667, 0.4962], ["C", 0.6667, 0.5, 0.4962], ["C", 0.8333, 0.8333, 0.4962], ["C", 0.6667, 1.0, 0.4962], ["C", 0.8333, 0.3333, 0.4962], ["C", 0.0, 0.6667, 0.4962], ["C", 0.0, 0.1667, 0.4962], ["Si", 0.1667, 0.5, 0.4575], ["Si", 0.3333, 0.8333, 0.4575], ["Si", 0.1667, 1.0, 0.4575], ["Si", 0.3333, 0.3333, 0.4575], ["Si", 0.5, 0.6667, 0.4575], ["Si", 0.5, 0.1667, 0.4575], ["Si", 0.6667, 0.5, 0.4575], ["Si", 0.8333, 0.8333, 0.4575], ["Si", 0.6667, 1.0, 0.4575], ["Si", 0.8333, 0.3333, 0.4575], ["Si", 0.0, 0.6667, 0.4575], ["Si", 0.0, 0.1667, 0.4575], ["C", 0.1667, 0.6667, 0.4446], ["C", 0.3333, 0.0, 0.4446], ["C", 0.1667, 0.1667, 0.4446], ["C", 0.3333, 0.5, 0.4446], ["C", 0.5, 0.8333, 0.4446], ["C", 0.5, 0.3333, 0.4446], ["C", 0.6667, 0.6667, 0.4446], ["C", 0.8333, 0.0, 0.4446], ["C", 0.6667, 0.1667, 0.4446], ["C", 0.8333, 0.5, 0.4446], ["C", 0.0, 0.8333, 0.4446], ["C", 0.0, 0.3333, 0.4446], ["Si", 0.1667, 0.6667, 0.406], ["Si", 0.3333, 0.0, 0.406], ["Si", 0.1667, 0.1667, 0.406], ["Si", 0.3333, 0.5, 0.406], ["Si", 0.5, 0.8333, 0.406], ["Si", 0.5, 0.3333, 0.406], ["Si", 0.6667, 0.6667, 0.406], ["Si", 0.8333, 0.0, 0.406], ["Si", 0.6667, 0.1667, 0.406], ["Si", 0.8333, 0.5, 0.406], ["Si", 0.0, 0.8333, 0.406], ["Si", 0.0, 0.3333, 0.406], ["C", 1.0, 0.5, 0.3932], ["C", 0.1667, 0.8333, 0.3932], ["C", 0.0, 0.0, 0.3932], ["C", 0.1667, 0.3333, 0.3932], ["C", 0.3333, 0.6667, 0.3932], ["C", 0.3333, 0.1667, 0.3932], ["C", 0.5, 0.5, 0.3932], ["C", 0.6667, 0.8333, 0.3932], ["C", 0.5, 1.0, 0.3932], ["C", 0.6667, 0.3333, 0.3932], ["C", 0.8333, 0.6667, 0.3932], ["C", 0.8333, 0.1667, 0.3932], ["Si", 1.0, 0.5, 0.3545], ["Si", 0.1667, 0.8333, 0.3545], ["Si", 0.0, 0.0, 0.3545], ["Si", 0.1667, 0.3333, 0.3545], ["Si", 0.3333, 0.6667, 0.3545], ["Si", 0.3333, 0.1667, 0.3545], ["Si", 0.5, 0.5, 0.3545], ["Si", 0.6667, 0.8333, 0.3545], ["Si", 0.5, 1.0, 0.3545], ["Si", 0.6667, 0.3333, 0.3545], ["Si", 0.8333, 0.6667, 0.3545], ["Si", 0.8333, 0.1667, 0.3545], ["C", 0.1667, 0.6667, 0.3416], ["C", 0.3333, 0.0, 0.3416], ["C", 0.1667, 0.1667, 0.3416], ["C", 0.3333, 0.5, 0.3416], ["C", 0.5, 0.8333, 0.3416], ["C", 0.5, 0.3333, 0.3416], ["C", 0.6667, 0.6667, 0.3416], ["C", 0.8333, 0.0, 0.3416], ["C", 0.6667, 0.1667, 0.3416], ["C", 0.8333, 0.5, 0.3416], ["C", 0.0, 0.8333, 0.3416], ["C", 0.0, 0.3333, 0.3416], ["H", 0.1667, 0.6667, 0.3197], ["H", 0.3333, 0.0, 0.3197], ["H", 0.1667, 0.1667, 0.3197], ["H", 0.3333, 0.5, 0.3197], ["H", 0.5, 0.8333, 0.3197], ["H", 0.5, 0.3333, 0.3197], ["H", 0.6667, 0.6667, 0.3197], ["H", 0.8333, 0.0, 0.3197], ["H", 0.6667, 0.1667, 0.3197], ["H", 0.8333, 0.5, 0.3197], ["H", 0.0, 0.8333, 0.3197], ["H", 0.0, 0.3333, 0.3197], ["Si", 0.0015, 0.5044, 0.0009], ["Si", 0.1651, 0.8325, 0.9989], ["Si", 0.0016, 0.9955, 0.9992], ["Si", 0.1668, 0.3335, 0.9998], ["Si", 0.3308, 0.6643, 0.9992], ["Si", 0.3317, 0.1675, 0.0], ["Si", 0.5078, 0.5048, 0.0008], ["Si", 0.6689, 0.8343, 0.0002], ["Si", 0.5014, 0.0006, 0.9996], ["Si", 0.6677, 0.331, 0.9994], ["Si", 0.8311, 0.665, 0.0009], ["Si", 0.8415, 0.1716, 0.9987], ["C", 0.169, 0.6694, 0.0132], ["C", 0.3334, 0.0003, 0.0121], ["C", 0.1653, 0.1655, 0.0128], ["C", 0.3367, 0.5005, 0.0126], ["C", 0.4994, 0.8329, 0.0119], ["C", 0.5023, 0.3335, 0.0123], ["C", 0.6695, 0.6696, 0.0141], ["C", 0.8365, 0.0025, 0.012], ["C", 0.6699, 0.1666, 0.0121], ["C", 0.8307, 0.498, 0.0129], ["C", 0.9993, 0.8299, 0.0131], ["C", 0.0023, 0.3368, 0.013], ["Si", 0.1674, 0.6675, 0.0514], ["Si", 0.333, 0.9997, 0.051], ["Si", 0.1662, 0.1663, 0.0512], ["Si", 0.3338, 0.5002, 0.0512], ["Si", 0.4995, 0.8331, 0.051], ["Si", 0.5005, 0.3333, 0.0513], ["Si", 0.6672, 0.6674, 0.052], ["Si", 0.8342, 0.0008, 0.0509], ["Si", 0.6675, 0.1667, 0.0511], ["Si", 0.8325, 0.4994, 0.0515], ["Si", 1.0, 0.8327, 0.0514], ["Si", 0.0003, 0.3337, 0.0513], ["C", 0.1667, 0.5, 0.0643], ["C", 0.3333, 0.8333, 0.0643], ["C", 0.1667, 1.0, 0.0643], ["C", 0.3333, 0.3333, 0.0643], ["C", 0.5, 0.6667, 0.0643], ["C", 0.5, 0.1667, 0.0643], ["C", 0.6667, 0.5, 0.0643], ["C", 0.8333, 0.8333, 0.0643], ["C", 0.6667, 1.0, 0.0643], ["C", 0.8333, 0.3333, 0.0643], ["C", 0.0, 0.6667, 0.0643], ["C", 0.0, 0.1667, 0.0643], ["Si", 0.1667, 0.5, 0.103], ["Si", 0.3333, 0.8333, 0.103], ["Si", 0.1667, 1.0, 0.103], ["Si", 0.3333, 0.3333, 0.103], ["Si", 0.5, 0.6667, 0.103], ["Si", 0.5, 0.1667, 0.103], ["Si", 0.6667, 0.5, 0.103], ["Si", 0.8333, 0.8333, 0.103], ["Si", 0.6667, 1.0, 0.103], ["Si", 0.8333, 0.3333, 0.103], ["Si", 0.0, 0.6667, 0.103], ["Si", 0.0, 0.1667, 0.103], ["C", 0.1667, 0.6667, 0.1159], ["C", 0.3333, 0.0, 0.1159], ["C", 0.1667, 0.1667, 0.1159], ["C", 0.3333, 0.5, 0.1159], ["C", 0.5, 0.8333, 0.1159], ["C", 0.5, 0.3333, 0.1159], ["C", 0.6667, 0.6667, 0.1159], ["C", 0.8333, 0.0, 0.1159], ["C", 0.6667, 0.1667, 0.1159], ["C", 0.8333, 0.5, 0.1159], ["C", 0.0, 0.8333, 0.1159], ["C", 0.0, 0.3333, 0.1159], ["Si", 0.1667, 0.6667, 0.1545], ["Si", 0.3333, 0.0, 0.1545], ["Si", 0.1667, 0.1667, 0.1545], ["Si", 0.3333, 0.5, 0.1545], ["Si", 0.5, 0.8333, 0.1545], ["Si", 0.5, 0.3333, 0.1545], ["Si", 0.6667, 0.6667, 0.1545], ["Si", 0.8333, 0.0, 0.1545], ["Si", 0.6667, 0.1667, 0.1545], ["Si", 0.8333, 0.5, 0.1545], ["Si", 0.0, 0.8333, 0.1545], ["Si", 0.0, 0.3333, 0.1545], ["C", 1.0, 0.5, 0.1672], ["C", 0.1667, 0.8333, 0.1672], ["C", 0.0, 0.0, 0.1672], ["C", 0.1667, 0.3333, 0.1672], ["C", 0.3333, 0.6667, 0.1672], ["C", 0.3333, 0.1667, 0.1672], ["C", 0.5, 0.5, 0.1672], ["C", 0.6667, 0.8333, 0.1672], ["C", 0.5, 1.0, 0.1672], ["C", 0.6667, 0.3333, 0.1672], ["C", 0.8333, 0.6667, 0.1672], ["C", 0.8333, 0.1667, 0.1672], ["Si", 1.0, 0.5, 0.206], ["Si", 0.1667, 0.8333, 0.206], ["Si", 0.0, 0.0, 0.206], ["Si", 0.1667, 0.3333, 0.206], ["Si", 0.3333, 0.6667, 0.206], ["Si", 0.3333, 0.1667, 0.206], ["Si", 0.5, 0.5, 0.206], ["Si", 0.6667, 0.8333, 0.206], ["Si", 0.5, 1.0, 0.206], ["Si", 0.6667, 0.3333, 0.206], ["Si", 0.8333, 0.6667, 0.206], ["Si", 0.8333, 0.1667, 0.206], ["C", 0.1667, 0.6667, 0.2189], ["C", 0.3333, 0.0, 0.2189], ["C", 0.1667, 0.1667, 0.2189], ["C", 0.3333, 0.5, 0.2189], ["C", 0.5, 0.8333, 0.2189], ["C", 0.5, 0.3333, 0.2189], ["C", 0.6667, 0.6667, 0.2189], ["C", 0.8333, 0.0, 0.2189], ["C", 0.6667, 0.1667, 0.2189], ["C", 0.8333, 0.5, 0.2189], ["C", 0.0, 0.8333, 0.2189], ["C", 0.0, 0.3333, 0.2189], ["H", 0.1667, 0.6667, 0.2408], ["H", 0.3333, 0.0, 0.2408], ["H", 0.1667, 0.1667, 0.2408], ["H", 0.3333, 0.5, 0.2408], ["H", 0.5, 0.8333, 0.2408], ["H", 0.5, 0.3333, 0.2408], ["H", 0.6667, 0.6667, 0.2408], ["H", 0.8333, 0.0, 0.2408], ["H", 0.6667, 0.1667, 0.2408], ["H", 0.8333, 0.5, 0.2408], ["H", 0.0, 0.8333, 0.2408], ["H", 0.0, 0.3333, 0.2408], ["Ge", 0.8218, 0.835, 0.6137], ["O", 0.1966, 0.3992, 0.6902], ["Sc", 0.3442, 0.477, 0.9466], ["O", 0.763, 0.9536, 0.6365], ["O", 0.1739, 0.9565, 0.7071], ["O", 0.6946, 0.6677, 0.6353], ["O", 0.4623, 0.1569, 0.9213], ["O", 0.5899, 0.6795, 0.8738], ["O", 0.8805, 0.7238, 0.8677], ["O", 0.4247, 0.873, 0.7428], ["O", 0.014, 0.6988, 0.9249], ["O", 0.7069, 0.045, 0.6879], ["Ge", 0.133, 0.4949, 0.7854], ["O", 0.712, 0.1651, 0.9204], ["O", 0.4997, 0.416, 0.7623], ["Ge", 0.3414, 0.874, 0.8726], ["Sc", 0.1436, 0.8217, 0.7931], ["Ge", 0.3937, 0.473, 0.6868], ["O", 0.1662, 0.4475, 0.8172], ["Ge", 0.3028, 0.1514, 0.9319], ["O", 0.2882, 0.716, 0.6938], ["O", 0.3906, 0.3046, 0.6831], ["O", 0.6989, 0.5342, 0.9123], ["O", 0.4289, 0.7043, 0.8134], ["O", 0.9945, 0.1983, 0.91], ["Ge", 0.5859, 0.1556, 0.9439], ["O", 0.6786, 0.3604, 0.5933], ["Ge", 0.6518, 0.4984, 0.6141], ["O", 0.4435, 0.4618, 0.8175], ["O", 0.6733, 0.3238, 0.9645], ["O", 0.4841, 0.3428, 0.6347], ["O", 0.1822, 0.5353, 0.6417], ["Ge", 0.5353, 0.3731, 0.8288], ["Ge", 0.4931, 0.9984, 0.7686], ["O", 0.1552, 0.8277, 0.9654], ["O", 0.1946, 0.2035, 0.8621], ["Ge", 0.0816, 0.2788, 0.6663], ["O", 0.7696, 0.8171, 0.6867], ["O", 0.8542, 0.183, 0.9654], ["O", 0.6178, 0.5302, 0.6833], ["Ge", 0.1793, 0.5147, 0.6071], ["O", 0.635, 0.266, 0.6876], ["O", 0.1377, 0.9573, 0.7657], ["O", 0.5255, 0.1672, 0.757], ["Ge", 0.8957, 0.2443, 0.9309], ["O", 0.7379, 0.4501, 0.6419], ["O", 0.8802, 0.3032, 0.7156], ["Ge", 0.7018, 0.6022, 0.8798], ["O", 0.3214, 0.0243, 0.8769], ["O", 0.4908, 0.9363, 0.8497], ["O", 0.1715, 0.7677, 0.6534], ["Ge", 0.2979, 0.2118, 0.6281], ["O", 0.1697, 0.3386, 0.9669], ["Ge", 0.326, 0.6936, 0.6597], ["O", 0.6714, 0.8278, 0.9672], ["O", 0.6561, 0.38, 0.8031], ["Ge", 0.1903, 0.0479, 0.7359], ["O", 0.1796, 0.272, 0.6379], ["Sc", 0.1486, 0.6262, 0.939], ["Sc", 0.2925, 0.6676, 0.7345], ["Ge", 0.4852, 0.8866, 0.8164], ["O", 0.3122, 0.3095, 0.9189], ["O", 0.1517, 0.9974, 0.9202], ["O", 0.5294, 0.5236, 0.9673], ["O", 0.3383, 0.179, 0.967], ["Ge", 0.8102, 0.9796, 0.6727], ["O", 0.971, 0.978, 0.5939], ["Ge", 0.7785, 0.2327, 0.6859], ["O", 0.1875, 0.6719, 0.7755], ["O", 0.9935, 0.0995, 0.6782], ["O", 0.0098, 0.4972, 0.5945], ["O", 0.966, 0.3808, 0.77], ["Ge", 0.7783, 0.6782, 0.6691], ["O", 0.8144, 0.6556, 0.9667], ["Ge", 0.9213, 0.4406, 0.7395], ["O", 0.1301, 0.9342, 0.8325], ["Sc", 0.1086, 0.7505, 0.694], ["O", 0.5258, 0.6545, 0.9256], ["O", 0.6736, 0.8301, 0.5931], ["O", 0.3275, 0.6651, 0.5924], ["O", 0.5196, 0.9915, 0.594], ["O", 0.4005, 0.8024, 0.8983], ["O", 0.5178, 0.505, 0.5929], ["Ge", 0.6894, 0.7078, 0.945], ["O", 0.9093, 0.6512, 0.683], ["Ge", 0.4338, 0.6528, 0.8945], ["O", 0.9896, 0.6697, 0.8157], ["O", 0.3133, 0.5275, 0.8659], ["Ge", 0.6001, 0.9756, 0.6247], ["O", 0.9581, 0.4285, 0.9221], ["O", 0.2585, 0.047, 0.6418], ["O", 0.2613, 0.4857, 0.7619], ["Ge", 0.1349, 0.8709, 0.6308], ["O", 0.1704, 0.3608, 0.5921], ["O", 0.1695, 0.7322, 0.8618], ["Sc", 0.8363, 0.5121, 0.9371], ["O", 0.8164, 0.6641, 0.5933], ["O", 0.2591, 0.5296, 0.9137], ["Ge", 0.0181, 0.8584, 0.941], ["Ge", 0.618, 0.3506, 0.7685], ["O", 0.8331, 0.1901, 0.5936], ["O", 0.3162, 0.1834, 0.5935], ["Ge", 0.3512, 0.403, 0.7466], ["Ge", 0.2581, 0.0941, 0.8511], ["O", 0.957, 0.8408, 0.6384], ["O", 0.4488, 0.845, 0.6413], ["O", 0.1568, 0.8343, 0.5962], ["O", 0.4383, 0.613, 0.6637], ["O", 0.507, 0.0077, 0.9659], ["Sc", 0.1756, 0.32, 0.8915], ["O", 0.8448, 0.8189, 0.9254], ["O", 0.2265, 0.2247, 0.7362], ["O", 0.0689, 0.5998, 0.7263], ["O", 0.9958, 0.5213, 0.9682], ["O", 0.7677, 0.4535, 0.7475], ["Ge", 0.346, 0.5375, 0.8308], ["Ge", 0.5706, 0.3596, 0.6685], ["O", 0.3659, 0.9341, 0.7976], ["O", 0.9237, 0.3021, 0.6593], ["O", 0.6573, 0.1456, 0.6387], ["O", 0.4159, 0.5407, 0.7211], ["O", 0.6345, 0.4469, 0.8582], ["Sc", 0.8116, 0.3167, 0.6213], ["Ge", 0.0251, 0.7507, 0.8477], ["O", 0.6198, 0.9883, 0.7913], ["O", 0.4063, 0.1881, 0.8288], ["O", 0.312, 0.647, 0.9658], ["O", 0.0085, 0.9797, 0.9665]]}, "structure_after_r2scan": {"lattice_angstrom": [[9.228, 5.328, 0.0], [-9.228, 5.328, 0.0], [0.0, 0.0, 48.897]], "sites_fractional": [["Si", 0.9994, 0.4988, 0.56], ["Si", 0.1649, 0.8339, 0.5621], ["Si", 0.9923, 0.9954, 0.561], ["Si", 0.1659, 0.3351, 0.5591], ["Si", 0.3337, 0.6675, 0.559], ["Si", 0.329, 0.1681, 0.5606], ["Si", 0.5019, 0.5006, 0.5601], ["Si", 0.6654, 0.8344, 0.5602], ["Si", 0.5025, 0.9989, 0.5613], ["Si", 0.6648, 0.3337, 0.5595], ["Si", 0.8313, 0.6668, 0.5595], ["Si", 0.8331, 0.1688, 0.5603], ["C", 0.1651, 0.6678, 0.548], ["C", 0.3334, 0.0005, 0.5494], ["C", 0.161, 0.1644, 0.5481], ["C", 0.3353, 0.5007, 0.5471], ["C", 0.4997, 0.8331, 0.5474], ["C", 0.498, 0.3324, 0.5474], ["C", 0.6664, 0.6686, 0.5472], ["C", 0.8306, 0.0007, 0.5475], ["C", 0.6652, 0.1674, 0.5477], ["C", 0.8335, 0.5006, 0.5478], ["C", 0.9995, 0.8327, 0.5479], ["C", 0.9992, 0.3342, 0.5468], ["Si", 0.1659, 0.6669, 0.5091], ["Si", 0.3335, 1.0, 0.5097], ["Si", 0.165, 0.1658, 0.5091], ["Si", 0.3342, 0.5001, 0.5087], ["Si", 0.5003, 0.8333, 0.5088], ["Si", 0.4994, 0.3327, 0.5089], ["Si", 0.6665, 0.6674, 0.5088], ["Si", 0.8329, 0.0002, 0.509], ["Si", 0.666, 0.1666, 0.5091], ["Si", 0.8339, 0.5002, 0.5088], ["Si", 0.0001, 0.8332, 0.5092], ["Si", 0.9996, 0.3333, 0.5086], ["C", 0.1667, 0.5, 0.4962], ["C", 0.3333, 0.8333, 0.4962], ["C", 0.1667, 1.0, 0.4962], ["C", 0.3333, 0.3333, 0.4962], ["C", 0.5, 0.6667, 0.4962], ["C", 0.5, 0.1667, 0.4962], ["C", 0.6667, 0.5, 0.4962], ["C", 0.8333, 0.8333, 0.4962], ["C", 0.6667, 1.0, 0.4962], ["C", 0.8333, 0.3333, 0.4962], ["C", 0.0, 0.6667, 0.4962], ["C", 0.0, 0.1667, 0.4962], ["Si", 0.1667, 0.5, 0.4575], ["Si", 0.3333, 0.8333, 0.4575], ["Si", 0.1667, 1.0, 0.4575], ["Si", 0.3333, 0.3333, 0.4575], ["Si", 0.5, 0.6667, 0.4575], ["Si", 0.5, 0.1667, 0.4575], ["Si", 0.6667, 0.5, 0.4575], ["Si", 0.8333, 0.8333, 0.4575], ["Si", 0.6667, 1.0, 0.4575], ["Si", 0.8333, 0.3333, 0.4575], ["Si", 0.0, 0.6667, 0.4575], ["Si", 0.0, 0.1667, 0.4575], ["C", 0.1667, 0.6667, 0.4446], ["C", 0.3333, 0.0, 0.4446], ["C", 0.1667, 0.1667, 0.4446], ["C", 0.3333, 0.5, 0.4446], ["C", 0.5, 0.8333, 0.4446], ["C", 0.5, 0.3333, 0.4446], ["C", 0.6667, 0.6667, 0.4446], ["C", 0.8333, 0.0, 0.4446], ["C", 0.6667, 0.1667, 0.4446], ["C", 0.8333, 0.5, 0.4446], ["C", 0.0, 0.8333, 0.4446], ["C", 0.0, 0.3333, 0.4446], ["Si", 0.1667, 0.6667, 0.406], ["Si", 0.3333, 0.0, 0.406], ["Si", 0.1667, 0.1667, 0.406], ["Si", 0.3333, 0.5, 0.406], ["Si", 0.5, 0.8333, 0.406], ["Si", 0.5, 0.3333, 0.406], ["Si", 0.6667, 0.6667, 0.406], ["Si", 0.8333, 0.0, 0.406], ["Si", 0.6667, 0.1667, 0.406], ["Si", 0.8333, 0.5, 0.406], ["Si", 0.0, 0.8333, 0.406], ["Si", 0.0, 0.3333, 0.406], ["C", 1.0, 0.5, 0.3932], ["C", 0.1667, 0.8333, 0.3932], ["C", 0.0, 0.0, 0.3932], ["C", 0.1667, 0.3333, 0.3932], ["C", 0.3333, 0.6667, 0.3932], ["C", 0.3333, 0.1667, 0.3932], ["C", 0.5, 0.5, 0.3932], ["C", 0.6667, 0.8333, 0.3932], ["C", 0.5, 1.0, 0.3932], ["C", 0.6667, 0.3333, 0.3932], ["C", 0.8333, 0.6667, 0.3932], ["C", 0.8333, 0.1667, 0.3932], ["Si", 1.0, 0.5, 0.3545], ["Si", 0.1667, 0.8333, 0.3545], ["Si", 0.0, 0.0, 0.3545], ["Si", 0.1667, 0.3333, 0.3545], ["Si", 0.3333, 0.6667, 0.3545], ["Si", 0.3333, 0.1667, 0.3545], ["Si", 0.5, 0.5, 0.3545], ["Si", 0.6667, 0.8333, 0.3545], ["Si", 0.5, 1.0, 0.3545], ["Si", 0.6667, 0.3333, 0.3545], ["Si", 0.8333, 0.6667, 0.3545], ["Si", 0.8333, 0.1667, 0.3545], ["C", 0.1667, 0.6667, 0.3416], ["C", 0.3333, 0.0, 0.3416], ["C", 0.1667, 0.1667, 0.3416], ["C", 0.3333, 0.5, 0.3416], ["C", 0.5, 0.8333, 0.3416], ["C", 0.5, 0.3333, 0.3416], ["C", 0.6667, 0.6667, 0.3416], ["C", 0.8333, 0.0, 0.3416], ["C", 0.6667, 0.1667, 0.3416], ["C", 0.8333, 0.5, 0.3416], ["C", 0.0, 0.8333, 0.3416], ["C", 0.0, 0.3333, 0.3416], ["H", 0.1667, 0.6667, 0.3197], ["H", 0.3333, 0.0, 0.3197], ["H", 0.1667, 0.1667, 0.3197], ["H", 0.3333, 0.5, 0.3197], ["H", 0.5, 0.8333, 0.3197], ["H", 0.5, 0.3333, 0.3197], ["H", 0.6667, 0.6667, 0.3197], ["H", 0.8333, 0.0, 0.3197], ["H", 0.6667, 0.1667, 0.3197], ["H", 0.8333, 0.5, 0.3197], ["H", 0.0, 0.8333, 0.3197], ["H", 0.0, 0.3333, 0.3197], ["Si", 0.0006, 0.503, 0.0012], ["Si", 0.1647, 0.8316, 0.9994], ["Si", 0.0005, 0.9939, 0.9994], ["Si", 0.1658, 0.3318, 0.9999], ["Si", 0.3304, 0.663, 0.9993], ["Si", 0.3313, 0.1664, 0.0003], ["Si", 0.5073, 0.5038, 0.0012], ["Si", 0.6681, 0.8339, 0.0006], ["Si", 0.5012, 0.9998, 0.0], ["Si", 0.6671, 0.3295, 0.9998], ["Si", 0.8305, 0.6634, 0.0013], ["Si", 0.8405, 0.1698, 0.9992], ["C", 0.1685, 0.6682, 0.0132], ["C", 0.3333, 0.9996, 0.0122], ["C", 0.1646, 0.1641, 0.0127], ["C", 0.3359, 0.4991, 0.0126], ["C", 0.4987, 0.8318, 0.012], ["C", 0.5017, 0.3326, 0.0124], ["C", 0.6691, 0.669, 0.0142], ["C", 0.836, 0.0013, 0.0121], ["C", 0.6696, 0.1656, 0.0123], ["C", 0.8302, 0.4968, 0.0131], ["C", 0.9987, 0.8288, 0.0133], ["C", 0.0018, 0.3357, 0.013], ["Si", 0.1674, 0.6673, 0.0514], ["Si", 0.3329, 0.9995, 0.0511], ["Si", 0.1659, 0.1659, 0.0512], ["Si", 0.3337, 0.4999, 0.0512], ["Si", 0.4992, 0.8328, 0.0511], ["Si", 0.5004, 0.3331, 0.0513], ["Si", 0.6672, 0.6673, 0.0521], ["Si", 0.8342, 0.0006, 0.051], ["Si", 0.6675, 0.1666, 0.0512], ["Si", 0.8323, 0.4991, 0.0516], ["Si", 0.9997, 0.8324, 0.0515], ["Si", 0.0003, 0.3335, 0.0514], ["C", 0.1667, 0.5, 0.0643], ["C", 0.3333, 0.8333, 0.0643], ["C", 0.1667, 1.0, 0.0643], ["C", 0.3333, 0.3333, 0.0643], ["C", 0.5, 0.6667, 0.0643], ["C", 0.5, 0.1667, 0.0643], ["C", 0.6667, 0.5, 0.0643], ["C", 0.8333, 0.8333, 0.0643], ["C", 0.6667, 1.0, 0.0643], ["C", 0.8333, 0.3333, 0.0643], ["C", 0.0, 0.6667, 0.0643], ["C", 0.0, 0.1667, 0.0643], ["Si", 0.1667, 0.5, 0.103], ["Si", 0.3333, 0.8333, 0.103], ["Si", 0.1667, 1.0, 0.103], ["Si", 0.3333, 0.3333, 0.103], ["Si", 0.5, 0.6667, 0.103], ["Si", 0.5, 0.1667, 0.103], ["Si", 0.6667, 0.5, 0.103], ["Si", 0.8333, 0.8333, 0.103], ["Si", 0.6667, 1.0, 0.103], ["Si", 0.8333, 0.3333, 0.103], ["Si", 0.0, 0.6667, 0.103], ["Si", 0.0, 0.1667, 0.103], ["C", 0.1667, 0.6667, 0.1159], ["C", 0.3333, 0.0, 0.1159], ["C", 0.1667, 0.1667, 0.1159], ["C", 0.3333, 0.5, 0.1159], ["C", 0.5, 0.8333, 0.1159], ["C", 0.5, 0.3333, 0.1159], ["C", 0.6667, 0.6667, 0.1159], ["C", 0.8333, 0.0, 0.1159], ["C", 0.6667, 0.1667, 0.1159], ["C", 0.8333, 0.5, 0.1159], ["C", 0.0, 0.8333, 0.1159], ["C", 0.0, 0.3333, 0.1159], ["Si", 0.1667, 0.6667, 0.1545], ["Si", 0.3333, 0.0, 0.1545], ["Si", 0.1667, 0.1667, 0.1545], ["Si", 0.3333, 0.5, 0.1545], ["Si", 0.5, 0.8333, 0.1545], ["Si", 0.5, 0.3333, 0.1545], ["Si", 0.6667, 0.6667, 0.1545], ["Si", 0.8333, 0.0, 0.1545], ["Si", 0.6667, 0.1667, 0.1545], ["Si", 0.8333, 0.5, 0.1545], ["Si", 0.0, 0.8333, 0.1545], ["Si", 0.0, 0.3333, 0.1545], ["C", 1.0, 0.5, 0.1672], ["C", 0.1667, 0.8333, 0.1672], ["C", 0.0, 0.0, 0.1672], ["C", 0.1667, 0.3333, 0.1672], ["C", 0.3333, 0.6667, 0.1672], ["C", 0.3333, 0.1667, 0.1672], ["C", 0.5, 0.5, 0.1672], ["C", 0.6667, 0.8333, 0.1672], ["C", 0.5, 1.0, 0.1672], ["C", 0.6667, 0.3333, 0.1672], ["C", 0.8333, 0.6667, 0.1672], ["C", 0.8333, 0.1667, 0.1672], ["Si", 1.0, 0.5, 0.206], ["Si", 0.1667, 0.8333, 0.206], ["Si", 0.0, 0.0, 0.206], ["Si", 0.1667, 0.3333, 0.206], ["Si", 0.3333, 0.6667, 0.206], ["Si", 0.3333, 0.1667, 0.206], ["Si", 0.5, 0.5, 0.206], ["Si", 0.6667, 0.8333, 0.206], ["Si", 0.5, 1.0, 0.206], ["Si", 0.6667, 0.3333, 0.206], ["Si", 0.8333, 0.6667, 0.206], ["Si", 0.8333, 0.1667, 0.206], ["C", 0.1667, 0.6667, 0.2189], ["C", 0.3333, 0.0, 0.2189], ["C", 0.1667, 0.1667, 0.2189], ["C", 0.3333, 0.5, 0.2189], ["C", 0.5, 0.8333, 0.2189], ["C", 0.5, 0.3333, 0.2189], ["C", 0.6667, 0.6667, 0.2189], ["C", 0.8333, 0.0, 0.2189], ["C", 0.6667, 0.1667, 0.2189], ["C", 0.8333, 0.5, 0.2189], ["C", 0.0, 0.8333, 0.2189], ["C", 0.0, 0.3333, 0.2189], ["H", 0.1667, 0.6667, 0.2408], ["H", 0.3333, 0.0, 0.2408], ["H", 0.1667, 0.1667, 0.2408], ["H", 0.3333, 0.5, 0.2408], ["H", 0.5, 0.8333, 0.2408], ["H", 0.5, 0.3333, 0.2408], ["H", 0.6667, 0.6667, 0.2408], ["H", 0.8333, 0.0, 0.2408], ["H", 0.6667, 0.1667, 0.2408], ["H", 0.8333, 0.5, 0.2408], ["H", 0.0, 0.8333, 0.2408], ["H", 0.0, 0.3333, 0.2408], ["Ge", 0.8301, 0.8265, 0.6148], ["O", 0.1955, 0.3815, 0.6901], ["Sc", 0.344, 0.4711, 0.9468], ["O", 0.7778, 0.9378, 0.6378], ["O", 0.164, 0.9261, 0.7063], ["O", 0.6981, 0.6533, 0.6362], ["O", 0.46, 0.1477, 0.9217], ["O", 0.5851, 0.657, 0.8728], ["O", 0.8763, 0.7062, 0.8653], ["O", 0.4315, 0.8452, 0.742], ["O", 0.0152, 0.6938, 0.9253], ["O", 0.7043, 0.0167, 0.6887], ["Ge", 0.1246, 0.4718, 0.7837], ["O", 0.7142, 0.1644, 0.9208], ["O", 0.4719, 0.3578, 0.7614], ["Ge", 0.3397, 0.8567, 0.8716], ["Sc", 0.1455, 0.8028, 0.7918], ["Ge", 0.3907, 0.4507, 0.6866], ["O", 0.1572, 0.4263, 0.8158], ["Ge", 0.3023, 0.1449, 0.9323], ["O", 0.2911, 0.6967, 0.6927], ["O", 0.3864, 0.2818, 0.6836], ["O", 0.7007, 0.5137, 0.91], ["O", 0.4211, 0.6804, 0.8128], ["O", 0.9952, 0.1917, 0.9108], ["Ge", 0.5873, 0.1533, 0.9442], ["O", 0.6761, 0.3525, 0.5935], ["Ge", 0.6459, 0.4853, 0.6144], ["O", 0.4309, 0.4351, 0.816], ["O", 0.6723, 0.3215, 0.9647], ["O", 0.4765, 0.3346, 0.635], ["O", 0.189, 0.5231, 0.6416], ["Ge", 0.5295, 0.3527, 0.8271], ["Ge", 0.502, 0.9734, 0.7671], ["O", 0.1531, 0.8259, 0.9658], ["O", 0.1972, 0.1889, 0.8622], ["Ge", 0.0763, 0.258, 0.667], ["O", 0.7777, 0.7957, 0.6884], ["O", 0.8532, 0.1797, 0.9658], ["O", 0.6159, 0.5057, 0.6843], ["Ge", 0.178, 0.5088, 0.6068], ["O", 0.6208, 0.2316, 0.6855], ["O", 0.1308, 0.9342, 0.7644], ["O", 0.5499, 0.1455, 0.7556], ["Ge", 0.8971, 0.2398, 0.9315], ["O", 0.7281, 0.4274, 0.6422], ["O", 0.865, 0.2772, 0.7141], ["Ge", 0.6993, 0.5818, 0.8782], ["O", 0.3183, 0.0053, 0.877], ["O", 0.4867, 0.9195, 0.848], ["O", 0.1815, 0.7589, 0.6521], ["Ge", 0.2931, 0.199, 0.6275], ["O", 0.1686, 0.3363, 0.9669], ["Ge", 0.3368, 0.6801, 0.6587], ["O", 0.6697, 0.8274, 0.9675], ["O", 0.6511, 0.3623, 0.8013], ["Ge", 0.1725, 0.0201, 0.7342], ["O", 0.1673, 0.2473, 0.638], ["Sc", 0.147, 0.62, 0.9395], ["Sc", 0.2909, 0.6432, 0.7332], ["Ge", 0.4828, 0.8633, 0.8154], ["O", 0.3129, 0.3028, 0.919], ["O", 0.1495, 0.993, 0.9206], ["O", 0.5296, 0.5237, 0.9675], ["O", 0.3383, 0.1789, 0.9672], ["Ge", 0.8128, 0.9562, 0.6739], ["O", 0.9695, 0.9709, 0.5941], ["Ge", 0.7666, 0.2011, 0.6837], ["O", 0.1857, 0.6503, 0.7737], ["O", 0.9926, 0.084, 0.6813], ["O", 0.0077, 0.4904, 0.5949], ["O", 0.9567, 0.3614, 0.7683], ["Ge", 0.7746, 0.6531, 0.6699], ["O", 0.8121, 0.6508, 0.967], ["Ge", 0.9135, 0.4185, 0.7371], ["O", 0.132, 0.917, 0.8321], ["Sc", 0.1085, 0.7254, 0.6919], ["O", 0.5284, 0.6462, 0.9253], ["O", 0.6699, 0.8374, 0.5949], ["O", 0.3254, 0.6608, 0.5926], ["O", 0.5154, 0.9876, 0.5942], ["O", 0.4063, 0.7906, 0.8967], ["O", 0.5164, 0.5008, 0.5935], ["Ge", 0.688, 0.7057, 0.9463], ["O", 0.9079, 0.6235, 0.6817], ["Ge", 0.4349, 0.6381, 0.894], ["O", 0.9954, 0.6529, 0.8146], ["O", 0.3081, 0.5097, 0.8649], ["Ge", 0.6099, 0.9525, 0.6209], ["O", 0.9625, 0.4245, 0.9229], ["O", 0.2643, 0.0381, 0.6416], ["O", 0.2514, 0.4573, 0.7606], ["Ge", 0.142, 0.8622, 0.6302], ["O", 0.1705, 0.355, 0.5924], ["O", 0.1668, 0.7137, 0.8616], ["Sc", 0.8364, 0.5073, 0.9373], ["O", 0.8144, 0.6616, 0.5936], ["O", 0.2619, 0.5194, 0.913], ["Ge", 0.0179, 0.8531, 0.9416], ["Ge", 0.6159, 0.3257, 0.7668], ["O", 0.8314, 0.1783, 0.5933], ["O", 0.3153, 0.1757, 0.5933], ["Ge", 0.3369, 0.3704, 0.7454], ["Ge", 0.2574, 0.0772, 0.8511], ["O", 0.9657, 0.8301, 0.6383], ["O", 0.4672, 0.829, 0.6411], ["O", 0.1583, 0.8276, 0.5956], ["O", 0.4431, 0.5941, 0.6642], ["O", 0.5082, 0.0063, 0.9663], ["Sc", 0.1749, 0.308, 0.8916], ["O", 0.8421, 0.8071, 0.9257], ["O", 0.2038, 0.1951, 0.7349], ["O", 0.0664, 0.5747, 0.7245], ["O", 0.9943, 0.5198, 0.9685], ["O", 0.7635, 0.4383, 0.746], ["Ge", 0.3364, 0.5128, 0.8299], ["Ge", 0.5649, 0.337, 0.668], ["O", 0.3691, 0.9139, 0.7953], ["O", 0.9222, 0.2834, 0.6593], ["O", 0.668, 0.1188, 0.6384], ["O", 0.4141, 0.5142, 0.7213], ["O", 0.6322, 0.4293, 0.8559], ["Sc", 0.8073, 0.2995, 0.6209], ["Ge", 0.025, 0.7335, 0.8466], ["O", 0.6214, 0.9588, 0.7909], ["O", 0.4047, 0.1672, 0.8284], ["O", 0.3114, 0.643, 0.9658], ["O", 0.0047, 0.9743, 0.9666]]}, "definitions": "The barrier for holes is the channel's valence edge less the insulator's, and that for electrons is the insulator's conduction edge less the channel's. By our own rule, the glass's valence edge passes over one filled level for every 20 anions, which in oxides usually puts it 0.2 to 0.7 eV under the highest, and with nitrogen can put it further. Its conduction edge passes over up to as many empty levels that are spread over fewer than ten atoms.", "run_times": ["r²SCAN and HSE06 on the channel's crystal (8 atoms): 8 s on 16 vCPUs (Intel Xeon).", "melt, quench and vibrations of the glass with PET-MAD, 6 runs (116 atoms): 2,376 to 3,223 s each on 4 vCPUs (AMD EPYC).", "r²SCAN relaxation of the glass in the DFT code, 6 runs (116 atoms): 226 to 711 s each on 16 vCPUs (AMD EPYC, Intel Xeon).", "levels of the glass in the DFT code, once with HSE06 and twice with dielectric-dependent PBE0, 6 runs (116 atoms): 438 to 780 s each on 16 vCPUs (AMD EPYC).", "melt and quench of the insulator on the channel with PET-MAD, 10 runs (296 atoms): 1,007 to 4,465 s each on 16 vCPUs (AMD EPYC, Intel Xeon).", "r²SCAN relaxation of the stack in the DFT code, 10 runs (392 atoms): 260 to 508 s each on 16 vCPUs (AMD EPYC, Intel Xeon)."]}